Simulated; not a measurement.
{"formula": "Ca2Cu3Ga4Si", "space_group": "P-4m2", "property": "plasma frequency and Fermi velocity", "method": {"name": "r²SCAN", "program": "The DFT code and BoltzTraP2 26.3.1", "known_error": "In our tests on 28 metals, its plasma frequencies missed the measured ones by 13% in the median and were mostly too high, most of all in the magnets Fe and FeSn, at 1.7 and 2.6 times the measured."}, "notes": ["BoltzTraP2 interpolated the bands from 765 irreducible k-points. The sums over the Fermi surface are at 300 K, without spin–orbit coupling. The plasma frequency is Drude's, unscreened. All electrons are taken to have one mean free path λ, which isn't calculated. Correlations that make electrons heavier are left out."], "values": {"plasma_frequency_eV": 5.45, "rms_fermi_velocity_1e5_m_per_s": 7.58, "resistivity_times_mean_free_path_1e-16_ohm_m2": 13.1, "lowest_plasma_frequency_eV": 4.22, "highest_plasma_frequency_eV": 5.97, "resistivity_times_mean_free_path_along_best_axis_1e-16_ohm_m2": 11.0, "resistivity_times_mean_free_path_along_worst_axis_1e-16_ohm_m2": 20.7}, "structure": {"cell": {"a": 4.038, "c": 10.699}, "sites": [["Ca", "2g", 0, 0.5, 0.2545], ["Cu", "1a", 0, 0, 0], ["Cu", "2g", 0, 0.5, 0.6347], ["Ga", "1c", 0.5, 0.5, 0.5], ["Ga", "1d", 0, 0, 0.5], ["Ga", "2g", 0, 0.5, 0.86], ["Si", "1b", 0.5, 0.5, 0]], "relaxed_in": "r²SCAN", "starting_structure": "a calculated one from the Alexandria database"}, "ground_state": {"method": "r²SCAN", "program": "dft", "energy_above_hull_meV_per_atom": 59, "magnetic_order": "none"}, "notes_on_the_results": {"notes": ["The plasma frequency is 5.97 eV in the ab plane and 4.22 along c, with a root mean square of 5.45. On their own k-mesh, these sums have 0.34 states per eV and atom at the Fermi level.", "The resistivity times λ is 11.0 × 10⁻¹⁶ Ω m² in the ab plane and 20.7 along c, with a harmonic mean of 13.1."]}, "run_times": {"this_property": ["r²SCAN single point with band energies (10 atoms, 256 k-points, bands at 50 k-points): 24 s on 4 vCPUs (AMD EPYC).", "r²SCAN single point with band energies, 6 runs (10 atoms, 256 k-points): from 14 s (bands at 126 k-points) to 33 s (bands at 320 k-points) on 16 vCPUs (AMD EPYC), summing to 2.2 min.", "BoltzTraP2, band interpolation and Boltzmann transport, 4 runs (10 atoms, 7 bands): from 7 s (126 irreducible k-points) to 14 s (765 irreducible k-points) on 4 vCPUs (AMD EPYC), summing to 42 s.", "Together these used 39 vCPU-minutes."]}}